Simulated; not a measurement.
{"formula": "MoPt9Al2", "space_group": "P4/mmm", "property": "altermagnetism and spin splitting", "method": {"name": "r²SCAN", "program": "dft", "known_error": "Its classing of a given order agreed with a second analysis for all 137 antiferromagnets in our tests, so it is as sure as the calculated order and structure."}, "notes": ["In the calculated order, spins are parallel out to 11.06 Å, and opposed in 1/3 of the Mo–Mo pairs at 11.73 Å and in half at 12.36 Å. The real crystal's pattern can be another.", "The values leave out spin–orbit coupling.", "The remaining notes are on the crystal's structure and ground state.", "r²SCAN can give a metal moments that are too large, or that the real one lacks, and can choose the wrong order."], "caution": "The crystal's structure or ground state is in some doubt; see the notes after the results.", "structure": {"cell": {"a": 3.911, "c": 11.723}, "sites": [["Mo", "1a", 0, 0, 0], ["Pt", "1c", 0.5, 0.5, 0], ["Pt", "2e", 0, 0.5, 0.5], ["Pt", "2h", 0.5, 0.5, 0.3333], ["Pt", "4i", 0, 0.5, 0.1659], ["Al", "2g", 0, 0, 0.3408]], "relaxed_in": "r²SCAN", "starting_structure": "a calculated one from the Alexandria database"}, "values": {"is_altermagnet": false, "largest_spin_moment_within_a_sphere_μB": 0.77}, "ground_state": {"method": "r²SCAN", "program": "dft", "energy_above_hull_meV_per_atom": 26, "magnetic_order": "antiferromagnetic", "kind_of_order_is_decided_in_this_method": false}, "notes_on_the_results": {"notes": ["It isn't an altermagnet, since a translation takes one spin's atoms to the other's, which makes the two spins' bands the same at every k-point. None of the orders that were searched is one.", "The remaining notes are on the crystal's structure and ground state.", "The magnetic order is undecided, since the lowest states are too close to rank with confidence."]}}